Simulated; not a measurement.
{"series": "Ru adatoms at steps of Ru", "what_changes": "the step", "about": "These values are gathered from the members' own records, and the series may have further members that aren't given here. A pair of members is compared in the methods that have both. The methods disagree on it if two put it in opposite orders, each by more than any stated margin, and it's otherwise too close to tell if one is within that margin. Signs are counted likewise. A percentage is null where the mean size is within the margin. Agreement between methods doesn't show that they're right.", "quantities": [{"quantity": "barrier for hopping along the step's foot, in eV", "methods_and_checks": ["Plane-wave PAW in the DFT code. Sites and paths were searched on a learned potential that was corrected to each member's first method, and were converged in every semilocal one, while any hybrid's values are single points. The steps lie only four to six rows apart, and wider terraces weren't tried. That, the slab's thinness and its k-mesh can each move a small value by a large part of itself. A barrier for hopping is the highest saddle on the lowest route that was found from the adatom's lowest site to a copy of it, less that site's energy. Against 5 measured barriers along steps, r²SCAN+rVV10's median error is 35% (0.27 eV), and against 10 measured Ehrlich–Schwoebel barriers it is 0.15 eV (120% of their mean size), with 0.68 eV the worst. PBEsol's are 39% and 136%, and RPBE's 30% and 98%. Always guessing the median measured value would err by 18% and 0.05 eV (44%), so both miss our marks. It was noticed afterwards that one measured descent probably counts from a trap at the step's brink. Counted so, r²SCAN+rVV10's median error falls to 0.10 eV (85%), which still misses. Real steps have kinks, at which descent can be easier."], "members": [{"member": "a B step (with a triangular microfacet) of Ru(0001)", "note": "Its own record lists a doubt.", "PBEsol": 0.675, "r²SCAN+rVV10": 0.653, "RPBE": 0.581}, {"member": "an A step (with a square microfacet) of Ru(0001)", "note": "Its own record lists a doubt.", "PBEsol": 1.25, "r²SCAN+rVV10": 1.007, "RPBE": 1.068}], "agreement": {"margin": 0.02, "all methods": {"on_each_member's_sign": {"agree": 2, "disagree": 0}, "on_each_pair's_order": {"agree": 1, "disagree": 0}}, "r²SCAN+rVV10 against PBEsol": {"on_each_member's_sign": {"agree": 2, "disagree": 0}, "on_each_pair's_order": {"agree": 1, "disagree": 0}, "mean_difference": -0.133, "mean_absolute_difference_as_percent_of_the_mean_size": 13.8, "mean_absolute_difference_in_changes_between_members_as_percent_of_their_mean_size": 38.4}, "RPBE against PBEsol": {"on_each_member's_sign": {"agree": 2, "disagree": 0}, "on_each_pair's_order": {"agree": 1, "disagree": 0}, "mean_difference": -0.138, "mean_absolute_difference_as_percent_of_the_mean_size": 14.3, "mean_absolute_difference_in_changes_between_members_as_percent_of_their_mean_size": 15.3}}}, {"quantity": "Ehrlich–Schwoebel barrier, by a hop, in eV", "methods_and_checks": ["Plane-wave PAW in the DFT code. Sites and paths were searched on a learned potential that was corrected to each member's first method, and were converged in every semilocal one, while any hybrid's values are single points. The steps lie only four to six rows apart, and wider terraces weren't tried. That, the slab's thinness and its k-mesh can each move a small value by a large part of itself. An Ehrlich–Schwoebel barrier is the descent's saddle less that of the terrace's hop. Against 5 measured barriers along steps, r²SCAN+rVV10's median error is 35% (0.27 eV), and against 10 measured Ehrlich–Schwoebel barriers it is 0.15 eV (120% of their mean size), with 0.68 eV the worst. PBEsol's are 39% and 136%, and RPBE's 30% and 98%. Always guessing the median measured value would err by 18% and 0.05 eV (44%), so both miss our marks. It was noticed afterwards that one measured descent probably counts from a trap at the step's brink. Counted so, r²SCAN+rVV10's median error falls to 0.10 eV (85%), which still misses. Real steps have kinks, at which descent can be easier."], "members": [{"member": "a B step (with a triangular microfacet) of Ru(0001)", "note": "Its own record lists a doubt.", "PBEsol": 0.263, "RPBE": 0.177}, {"member": "an A step (with a square microfacet) of Ru(0001)", "note": "Its own record lists a doubt.", "r²SCAN+rVV10": 0.573, "RPBE": 0.405}]}, {"quantity": "Ehrlich–Schwoebel barrier, by exchange, in eV", "methods_and_checks": ["Plane-wave PAW in the DFT code. Sites and paths were searched on a learned potential that was corrected to each member's first method, and were converged in every semilocal one, while any hybrid's values are single points. The steps lie only four to six rows apart, and wider terraces weren't tried. That, the slab's thinness and its k-mesh can each move a small value by a large part of itself. An Ehrlich–Schwoebel barrier is the descent's saddle less that of the terrace's hop. Against 5 measured barriers along steps, r²SCAN+rVV10's median error is 35% (0.27 eV), and against 10 measured Ehrlich–Schwoebel barriers it is 0.15 eV (120% of their mean size), with 0.68 eV the worst. PBEsol's are 39% and 136%, and RPBE's 30% and 98%. Always guessing the median measured value would err by 18% and 0.05 eV (44%), so both miss our marks. It was noticed afterwards that one measured descent probably counts from a trap at the step's brink. Counted so, r²SCAN+rVV10's median error falls to 0.10 eV (85%), which still misses. Real steps have kinks, at which descent can be easier."], "members": [{"member": "a B step (with a triangular microfacet) of Ru(0001)", "note": "Its own record lists a doubt.", "PBEsol": 0.246, "RPBE": 0.238}, {"member": "an A step (with a square microfacet) of Ru(0001)", "note": "Its own record lists a doubt.", "r²SCAN+rVV10": 0.113, "RPBE": 0.047}]}, {"quantity": "energy at the step's foot, from the terrace, in eV", "methods_and_checks": ["Plane-wave PAW in the DFT code. Sites and paths were searched on a learned potential that was corrected to each member's first method, and were converged in every semilocal one, while any hybrid's values are single points. The steps lie only four to six rows apart, and wider terraces weren't tried. That, the slab's thinness and its k-mesh can each move a small value by a large part of itself. It is negative where the step's foot binds the adatom more strongly than the terrace does. It wasn't checked against measurements."], "members": [{"member": "a B step (with a triangular microfacet) of Ru(0001)", "note": "Its own record lists a doubt.", "PBEsol": -0.71, "r²SCAN+rVV10": -0.683, "RPBE": -0.489}, {"member": "an A step (with a square microfacet) of Ru(0001)", "note": "Its own record lists a doubt.", "PBEsol": -1.194, "r²SCAN+rVV10": -1.152, "RPBE": -0.955}], "agreement": {"margin": 0.02, "all methods": {"on_each_member's_sign": {"agree": 2, "disagree": 0}, "on_each_pair's_order": {"agree": 1, "disagree": 0}}, "r²SCAN+rVV10 against PBEsol": {"on_each_member's_sign": {"agree": 2, "disagree": 0}, "on_each_pair's_order": {"agree": 1, "disagree": 0}, "mean_difference": 0.0345, "mean_absolute_difference_as_percent_of_the_mean_size": 3.6, "mean_absolute_difference_in_changes_between_members_as_percent_of_their_mean_size": 3.1}, "RPBE against PBEsol": {"on_each_member's_sign": {"agree": 2, "disagree": 0}, "on_each_pair's_order": {"agree": 1, "disagree": 0}, "mean_difference": 0.23, "mean_absolute_difference_as_percent_of_the_mean_size": 24.2, "mean_absolute_difference_in_changes_between_members_as_percent_of_their_mean_size": 3.7}}}, {"quantity": "adsorption energy at the step's foot, in eV", "methods_and_checks": ["Plane-wave PAW in the DFT code. Sites and paths were searched on a learned potential that was corrected to each member's first method, and were converged in every semilocal one, while any hybrid's values are single points. The steps lie only four to six rows apart, and wider terraces weren't tried. That, the slab's thinness and its k-mesh can each move a small value by a large part of itself. An adsorption energy is from the clean slab and the free atom, and is negative where the atom binds. Against 26 measured adsorption energies of metal atoms, nearly all on metals, r²SCAN+rVV10's median error is 26% (0.53 eV; always guessing the measured median gives 15%), and it binds too strongly in 21. That misses our mark of 10%."], "members": [{"member": "a B step (with a triangular microfacet) of Ru(0001)", "note": "Its own record lists a doubt.", "PBEsol": -6.88, "r²SCAN+rVV10": -5.861, "RPBE": -5.205}, {"member": "an A step (with a square microfacet) of Ru(0001)", "note": "Its own record lists a doubt.", "PBEsol": -7.396, "r²SCAN+rVV10": -6.344, "RPBE": -5.701}], "agreement": {"margin": 0.02, "all methods": {"on_each_member's_sign": {"agree": 2, "disagree": 0}, "on_each_pair's_order": {"agree": 1, "disagree": 0}}, "r²SCAN+rVV10 against PBEsol": {"on_each_member's_sign": {"agree": 2, "disagree": 0}, "on_each_pair's_order": {"agree": 1, "disagree": 0}, "mean_difference": 1.04, "mean_absolute_difference_as_percent_of_the_mean_size": 14.5, "mean_absolute_difference_in_changes_between_members_as_percent_of_their_mean_size": 6.4}, "RPBE against PBEsol": {"on_each_member's_sign": {"agree": 2, "disagree": 0}, "on_each_pair's_order": {"agree": 1, "disagree": 0}, "mean_difference": 1.69, "mean_absolute_difference_as_percent_of_the_mean_size": 23.6, "mean_absolute_difference_in_changes_between_members_as_percent_of_their_mean_size": 3.9}}}]}